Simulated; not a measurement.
{"formula": "Ga2TiO5", "space_group": "C2/c", "property": "band gap", "method": {"name": "HSE06, without phonons or spin–orbit coupling, but for the values that name the coupling", "program": "dft"}, "notes": ["HSE06's band edges were sought on its k-mesh, at points where the ground state's bands lie at or near their edges, and where its own levels pointed to a narrower gap. So a place that symmetry doesn't fix is usually taken from those bands, and is only rough.", "Coordinates of k are in the reciprocal axes of the conventional cell."], "caution": "The crystal's structure or ground state is in some doubt; see the notes after the results.", "values": {"band_gap_eV": 4.06, "gap_type": "indirect", "valence_top_at": "Γ", "conduction_bottom_at": "zone-boundary point k = (0.5, 0.5, 0)", "least_direct_gap_eV": 4.27, "least_direct_gap_at": "near k = (0, 0.42, 0)", "band_gap_with_spin_orbit_eV": 4.06}, "structure": {"cell": {"a": 9.965, "b": 4.98, "c": 6.964, "beta": 110.38}, "sites": [["Ga", "8f", 0.1367, 0.4977, 0.2265], ["Ti", "4a", 0, 0, 0], ["O", "4e", 0, 0.8021, 0.25], ["O", "8f", 0.0855, 0.3348, 0.4497], ["O", "8f", 0.185, 0.1546, 0.1494]], "relaxed_in": "r²SCAN", "starting_structure": "a calculated one from the Alexandria database"}, "ground_state": {"method": "r²SCAN", "program": "dft", "energy_above_hull_meV_per_atom": 64, "band_gap_eV": 2.82, "magnetic_order": "none"}, "notes_on_the_results": {"notes": ["Spin–orbit coupling doesn't change the gap in r²SCAN on this structure, and so is taken not to change HSE06's.", "The remaining notes are on the crystal's structure and ground state.", "Another structure of this formula, one from the Materials Project in space group P2_1, lies 24 meV per atom below the crystal."], "on_the_method": {"known_error": "In our tests on 35 oxides of early transition metals to which it gave over 4 eV, HSE06's gap was always wider than the measured one, mostly an edge of absorption, by 1.0 eV on average."}}, "run_times": {"this_property": ["HSE06 single point with band energies (16 atoms, 75 k-points, bands at 12 k-points): 35 s on 16 vCPUs (AMD EPYC).", "r²SCAN+SOC single point with band energies (16 atoms, 72 k-points, with a search for the band edges over many further k-points): 10 s on 16 vCPUs (AMD EPYC).", "Together these used 12 vCPU-minutes.", "Of these, the runs added for a study of the band edges with spin–orbit coupling (methods run: r²SCAN+SOC) used 2.7 vCPU-minutes.", "A calculation may also rest on runs that weren't added for it."]}}